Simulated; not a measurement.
{"formula": "SrIrPtSn2", "space_group": "P4/nmm", "property": "surface energy and work function", "of": {"face": "(1 0 1)", "terminations": ["2 Sr, with PtSn at 1.07 Å beneath it as cut", "PtSn, with IrSn at 0.53 Å beneath it as cut"]}, "method": {"name": "r²SCAN on a slab", "program": "dft", "known_error": "In our r²SCAN tests, work functions were 0.2 eV too low on average and up to 0.7 (37 faces of 16 crystals), and five elements' mean surface energies within 21% of measurement; compounds' are untested."}, "notes": ["The surface stress is rough: in our test on one face of a metal, it went from 0.8 to 1.9 N/m with the mesh and the thickness.", "The slab's two sides differ, so its energy and stress are their means, and any pair of numbers is in the order of the terminations.", "The slab is bare and stoichiometric. A learned potential (PET-OMat) chose its cut and starting positions, from which r²SCAN relaxed it, with its middle held. A reconstruction may have been missed, and no other thickness was tried.", "The values leave out spin–orbit coupling."], "structure": {"origin_choice": 2, "cell": {"a": 4.698, "c": 10.368}, "sites": [["Sr", "2c", 0.25, 0.25, 0.2439], ["Ir", "2c", 0.25, 0.25, 0.6249], ["Pt", "2a", 0.75, 0.25, 0], ["Sn", "2b", 0.75, 0.25, 0.5], ["Sn", "2c", 0.25, 0.25, 0.8753]], "relaxed_in": "r²SCAN", "starting_structure": "a calculated one from the Open Quantum Materials Database", "slab": {"atoms": 30, "thickness_A": 12.8, "surface_cell": {"a": 4.7, "b": 11.38, "gamma": 90.0}}}, "values": {"mean_surface_energy_J_per_m2": 0.98, "work_function_eV": [2.18, 4.62], "mean_tensile_surface_stress_averaged_over_directions_N_per_m": 0.8, "outer_atoms_move_out_from_slab_middle_A": [{"Sr": -0.35}, {"Pt": -0.56, "Sn": -0.04}]}, "ground_state": {"method": "r²SCAN", "program": "dft", "energy_above_hull_meV_per_atom": 20, "magnetic_order": "none"}, "notes_on_the_results": {"notes": ["The cut breaks 15.0 Sr–Sn (3.54 to 3.55 Å), 7.5 Sr–Ir (3.59 Å), 7.5 Sr–Pt (3.45 Å), 3.7 Ir–Sn (2.68 Å) and 3.7 Pt–Sn (2.68 Å) bonds per nm², for the two new faces together.", "Another cut of this face gives 0.95 J/m²."]}, "run_times": {"this_property": ["The learned potential PET-OMat, first guess at the structure, which DFT may not use (10 atoms): 8 s on 4 vCPUs (Intel Xeon).", "The learned potential PET-OMat, screening and relaxations of candidate slabs, 3 runs (at most 112 atoms): from 60 s (1 face) to 4.8 min (13 faces) on 16 vCPUs, summing to 7.0 min.", "r²SCAN relaxation in a fixed cell, 5 runs (cell with vacuum): from 37 s (30 atoms, 32 k-points, 5 steps) to 2.5 min (40 atoms, 32 k-points, 5 steps) on 16 vCPUs (Intel Xeon), summing to 6.7 min.", "r²SCAN single point, 9 runs: from 14 s (10 atoms, 1,008 k-points) to 2.9 min (40 atoms, 72 k-points, cell with vacuum) on 16 vCPUs (Intel Xeon), summing to 12 min.", "Together these used 6.9 vCPU-hours.", "These runs were for 5 cuts of its faces together."]}}